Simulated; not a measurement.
{"film": "amorphous Ga–Zn oxide (Ga:Zn = 1:5)", "defect": "one H in an oxygen vacancy", "method": "Plane-wave PAW DFT in VASP 6.6.1, with the potentials In_d, Ga_d_GW, Zn, O and H, at 450 eV, in a periodic amorphous cell of about 72 metal atoms, made self-consistent at the one k-point (¼, ¼, ¼). Each run begins with a rough one in PBEsol, which in a charged cell gives a BRMIX warning, as it starts from neutral atoms. Every run is a single point at a structure that r²SCAN relaxed in our DFT code, in a cell that a learned potential had quenched. A defect's structure is a minimum from a search about one site. It needn't be the lowest there, nor its charge the stable one. The cell has one defect for about 100 O, and a uniform background cancels any charge. Its O are matched to the perfect film's by the least movement, which also names any vacant site, and a distance from the defect is from the nearest of that site and its H. r²SCAN and LAK are meta-GGAs, and HSE06 is a screened hybrid. A shift is a core electron's binding energy, as XPS sees it, less its element's mean in the perfect cell. An initial-state shift has no hole, and is that of the depth of r²SCAN's 1s level, for the metals too. A shift with the hole comes from the cost in total energy of taking an electron from one atom's O 1s, In 3d, Ga 2p or Zn 2p shell and out of the cell, while the valence electrons relax, without spin, and the atoms and the other core electrons are held. That cost less the 1s level's depth is set against its mean over eight O, or two atoms of that metal, drawn at random from the perfect cell, and the difference is added to the initial-state shift. A defect's cell is aligned with the perfect one on the levels of the half of the atoms that lie furthest from the defect. The atoms described are any hydroxyl's O, the nearest metal to any H on metal and, where electrons are trapped, the nearby metal or pair of metals whose spheres gain most s electrons in r²SCAN. Beside an H, those must also match the metals that hold the electrons in our DFT code. If that leaves no O or no metal, the most changed one is added, which is that within 4 Å whose 1s level the defect moves most, up or down. In, Ga and Zn count as bonded to O within 2.65, 2.35 and 2.5 Å, and to H within 2.45, 2.2 and 2.25, and H to O within 1.3.", "film's_making": "The film is modelled by 7 cubic, periodic and stoichiometric cells of 150 atoms, with no surface and no hydrogen of their own. A learned potential cooled each from a melt, at 30 K/ps from 1,900 to 700 K, at no pressure. Most compositions were cooled more slowly, but those like this one then tend to crystallise. 1 more of this film's cells was dropped for beginning to crystallise. r²SCAN relaxed the cells to zero pressure, though a cube keeps a shear stress of about 1 GPa, and aged them: it put a vacancy (neutral, and +2) or a proton at each O, or a hydride beside each metal atom, relaxed, undid that and relaxed again, and kept any form that was over 0.04 eV lower with no O–O or metal–metal bond. A wider search can still find lower ones. A sputtered or ALD film isn't made so, and its structure may differ.", "known_errors": "An initial-state shift can have the wrong sign beside a defect: in our first 450 or so defects, r²SCAN's hole added 0.4 to 1.0 eV at a hydroxyl, and took 0.3 to 1.0 eV from a metal with trapped electrons, 0.2 ± 0.1 from a hydride's metal and 0.1 ± 0.2 from an O beside a vacancy. Beside a charged defect that was alone, with no free carriers, the shifts would be roughly 0.2 eV higher for each positive charge and lower for each negative one, which can be 100% of them, and that isn't added. The few drawn atoms leave the zero of the shifts with a hole unsure by about 0.04 eV, or 8% of a shift of 0.5 eV. In five defects' cells, a cutoff of 600 eV or four k-points moved r²SCAN's shifts by at most 0.01 eV, or 2% of their mean size. Between gases, such shifts were within about 5% of those of PySCF with all electrons, though each metal had only two or three gases. No larger cell was tried, and no second code has repeated a film.", "lab_check": "Against hydroxyls' measured O 1s shifts in eight crystalline hydroxides and oxyhydroxides, r²SCAN's were 14% (0.16 eV) off on average, mostly too small, which passes our bar of 25%. LAK's and HSE06's were 12% off. In amorphous InGaZnO₄, ZnGa₂O₄ and ZnAl₂O₄, seven separations of O 1s from a metal's line, less the same in that metal's own oxide, were 92% (0.23 eV) off in r²SCAN, which misses that bar, though the sources themselves scatter by 0.1 to 0.3 eV. The shifts of metal–metal bonds in GaSe and InSe had the right sign and were 33% too small, but are too few for a test. No shift at a vacancy or a hydride was checked.", "series": "XPS shifts: single H atoms in oxygen vacancies in amorphous Ga–Zn oxide (Ga:Zn = 1:5)", "cell": {"name": "cell 6, site 113", "atoms_with_no_defect": "Ga12 Zn60 O78", "side_Å": 12.24, "film's_density_g/cm³": 5.27}, "charge": "−1", "hydrogen_is": "H on metal", "metals_about_the_vacant_site_in_the_perfect_film": "GaZn3", "atoms_within_4_Å_of_the_defect_or_described_below,_by_their_numbers_in_this_cell,_xyz_in_Å": "the vacant site: 0.35 0.71 1.21; H 149: 0.00 0.00 0.00; Ga 0: 0.12 2.27 1.31; Zn 58: 1.31 -1.03 0.29; Zn 53: -1.53 -0.03 0.84; Zn 52: 1.25 0.58 2.70; O 79: -1.70 1.75 1.58; Ga 11: -0.58 -1.34 -1.87; O 102: -1.98 -1.26 -0.62; O 110: 1.17 -1.40 2.16; Zn 35: 1.54 1.41 -1.49; O 137: 0.42 2.62 -0.52; O 119: 0.27 0.15 -2.64; O 117: 0.37 -2.54 -0.74; O 97: 2.71 0.05 -0.63; O 94: 0.06 0.76 4.35; O 74: -2.08 -0.84 2.54; Zn 27: 3.65 0.70 1.06; Zn 64: -0.49 -2.03 2.85; O 93: 3.19 0.06 2.85; Zn 45: -1.91 0.63 3.81; O 115: 0.28 4.12 1.85; Zn 70: -1.54 -3.20 -0.11; Zn 33: 2.17 3.66 2.45; O 92: -1.99 2.34 -2.45; O 108: 3.79 2.56 1.83", "about_this_form": ["In r²SCAN this form's highest filled level lies over the conduction edge or within 0.3 eV of it, so in a larger cell the band may take its electrons.", "Its H is bonded as at charge +1, and metals nearby trap the two further electrons. Except in Ga-rich films with no In, such forms nearly always lie over their site's form at +1 in HSE06, even with the Fermi level at the conduction edge."], "atoms": [{"line": "O 1s of atom 115", "is": "the most changed O within 4 Å", "neighbours_(and_how_many_O_each_metal_has)": "Ga at 1.94 Å (3 O), Zn at 1.99 Å (4 O), Zn at 2.04 Å (4 O), Zn at 2.05 Å (4 O)", "from_the_defect_Å": 3.47, "in_the_perfect_film": "Ga at 1.86 Å (4 O), Zn at 2.02 Å (4 O), Zn at 2.11 Å (4 O), Zn at 2.14 Å (4 O)", "moved_from_there_Å": 0.22, "initial-state_shift_in_r²SCAN_eV": 0.05, "of_which_the_change_from_the_perfect_film_eV": -0.55, "shift_with_the_hole_eV": {"r²SCAN": -0.1, "LAK": -0.12, "HSE06": -0.14}}, {"line": "Zn 2p of atom 58", "is": "the nearest metal to an H on metal", "neighbours": "O at 1.91, 1.99 and 2.05 Å; H at 1.69 Å; nearest metal Ga at 2.89 Å", "from_the_defect_Å": 1.69, "in_the_perfect_film": "O at 1.91, 1.96, 2.04 and 2.16 Å; nearest metal Zn at 2.84 Å", "moved_from_there_Å": 0.17, "initial-state_shift_in_r²SCAN_eV": 0.6, "of_which_the_change_from_the_perfect_film_eV": 0.0, "shift_with_the_hole_eV": {"r²SCAN": 0.25, "LAK": 0.24, "HSE06": 0.23}}, {"line": "Ga 2p of atom 0", "is": "a metal with a share of the trapped electrons", "neighbours": "O at 1.89, 1.92 and 1.94 Å; nearest metal Zn at 2.46 Å", "from_the_defect_Å": 1.58, "in_the_perfect_film": "O at 1.81, 1.86, 1.86 and 1.87 Å; nearest metal Zn at 2.73 Å", "moved_from_there_Å": 0.67, "s_electrons_gained_in_r²SCAN": 0.1, "initial-state_shift_in_r²SCAN_eV": -0.29, "of_which_the_change_from_the_perfect_film_eV": -0.37, "shift_with_the_hole_eV": {"r²SCAN": -0.8, "LAK": -0.81, "HSE06": -0.88}}, {"line": "Zn 2p of atom 52", "is": "a metal with a share of the trapped electrons", "neighbours": "O at 2.01, 2.04 and 2.05 Å; nearest metal Ga at 2.46 Å", "from_the_defect_Å": 1.75, "in_the_perfect_film": "O at 1.94, 1.94, 2.01 and 2.05 Å; nearest metal Zn at 2.84 Å", "moved_from_there_Å": 0.43, "s_electrons_gained_in_r²SCAN": 0.07, "initial-state_shift_in_r²SCAN_eV": 0.29, "of_which_the_change_from_the_perfect_film_eV": 0.31, "shift_with_the_hole_eV": {"r²SCAN": -0.38, "LAK": -0.42, "HSE06": -0.51}}], "other_atoms_within_4_Å": {"columns": "the atom (and its neighbours), its distance from the defect in Å, its initial-state shift in r²SCAN, and the change in that from the perfect film, in eV", "rows": ["Zn 53 (3 O and 1 H, was 4 O) 1.74 0.49 0.34", "O 79 (GaZn2, was Ga2Zn2) 2.33 -0.18 -0.46", "Ga 11 (4 O) 2.37 0.44 -0.02", "O 102 (GaZn3) 2.43 0.26 -0.26", "O 110 (Zn4) 2.46 -0.33 0.06", "Zn 35 (4 O) 2.57 0.06 -0.07", "O 137 (GaZn2) 2.58 -0.41 -0.18", "O 119 (GaZn3) 2.66 0.83 -0.14", "O 117 (Ga2Zn2) 2.67 0.65 -0.12", "O 97 (Zn4) 2.78 0.41 -0.14", "O 94 (GaZn3) 3.16 0.07 -0.39", "O 74 (Zn4) 3.17 -0.09 -0.45", "Zn 27 (4 O) 3.30 0.03 -0.05", "Zn 64 (4 O) 3.30 -0.59 -0.23", "O 93 (Zn4) 3.34 -0.65 -0.13", "Zn 45 (4 O) 3.45 -0.02 -0.29", "Zn 70 (4 O) 3.56 -0.06 -0.18", "Zn 33 (4 O) 3.68 -0.18 -0.07", "O 92 (GaZn3) 3.93 0.10 -0.02", "O 108 (Zn4) 3.95 0.01 -0.10"]}, "initial-state_shifts_in_r²SCAN_of_the_cell's_77_O": {"mean_change_from_the_perfect_film_of_the_13_within_4_Å_eV": -0.22, "greatest_eV": {"here": 0.83, "at_the_same_sites_in_the_perfect_film": 0.97}, "number_over_+0.8_eV": {"here": 1, "at_the_same_sites_in_the_perfect_film": 1}}, "rough_addition_to_the_shifts_beside_the_defect_if_it_were_alone,_with_no_background_or_free_carriers,_as_a_point_charge_in_the_film's_calculated_static_permittivity_eV": -0.25, "mean_seconds_for_one_hole_on_16_vCPUs,_with_the_last_two_starting_from_r²SCAN's_orbitals": {"the start in PBEsol": 312, "r²SCAN": 322, "LAK": 364, "HSE06": 2316}, "run_times": ["r²SCAN ground state, with core levels and field gradients, in VASP, 2 runs (150 atoms): 359 to 452 s each on 16 vCPUs (AMD EPYC, Intel Xeon).", "single points with a core hole in r²SCAN, then LAK, then HSE06, in VASP, 4 runs (150 atoms): 2,751 to 4,324 s each on 16 vCPUs (AMD EPYC).", "LAK ground state, with core levels and field gradients, in VASP (150 atoms): 421 s on 16 vCPUs (AMD EPYC).", "HSE06 ground state, with core levels and field gradients, in VASP (150 atoms): 2,254 s on 16 vCPUs (Intel Xeon)."]}